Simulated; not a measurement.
{"formula": "Ta3C", "space_group": "Pmmn", "property": "orbital make-up of the electronic states", "method": {"name": "r²SCAN, with Löwdin's projections of the states", "program": "our DFT code", "known_error": "In our tests on 61 crystals, our DFT code and VASP agreed within 0.05 eV on a centre and 1 point on a share nine times in ten, but another choice of orbitals often changes a share by 10 to 60% of itself, and typically moves a centre by 0.1 eV, or by 0.3 for an early metal's d and 0.7 for a metal's p."}, "notes": ["Our DFT code projects the states on free atoms' orbitals, made orthogonal by Löwdin's method, and our own script averages over energy, so counts and shares are approximate.", "A shell's centre is the mean energy of the middle 80% of its filled states, over all its element's atoms, and its marks are the means around their 10% and 90% points. Its count includes its share of the bonds, so a formally empty shell has one too.", "Energies are from the Fermi level, and states are counted down to −17 eV. A shell may have gaps between its marks, so its centre is a mean and needn't be a level. Weight in a distant band can pull a mark far out, and the centre too.", "Densities of states are of both spins, and are converged to about 5%, except beside narrow peaks and in dips. Those at the Fermi level are averaged over about 0.1 eV, so beside a steep edge they take in its tail.", "The rest of the states lies in shells that aren't named, such as most elements' outer s, or in no orbital, as between the atoms. Most metals' empty p shells aren't projected on, so their neighbours' counts and shares take in part of that weight.", "These states are calculated without spin–orbit coupling, which would split Ta 5d."], "values": {"filled_shells": {"Ta 5d": {"electrons_per_atom": 3.9, "centre_eV": -2.55, "lower_mark_eV": -6.3, "upper_mark_eV": -0.7}, "C 2p": {"electrons_per_atom": 3.3, "centre_eV": -4.64, "lower_mark_eV": -6.4, "upper_mark_eV": -2.2}}, "states_at_the_fermi_level_per_eV_per_atom": 0.36, "mean_states_per_eV_per_atom_in_ranges_from_the_fermi_level": {"−1.5 to 0 eV": 0.66, "−0.3 to 0 eV": 0.42, "0 to 0.3 eV": 0.38, "0 to 1.5 eV": 0.47}, "shares_at_the_fermi_level_percent": {"Ta 5d": 87, "C 2p": 5, "the rest": 9}, "states_at_the_fermi_level_per_eV_per_atom_of_its_element": {"Ta 5d": 0.42, "C 2p": 0.068}}, "structure": {"origin_choice": 2, "cell": {"a": 4.627, "b": 8.641, "c": 3.019}, "sites": [["Ta", "2a", 0.25, 0.25, 0.0619], ["Ta", "4e", 0.25, 0.5776, 0.3841], ["C", "2b", 0.25, 0.75, 0.8815]], "relaxed_in": "r²SCAN", "starting_structure": "a calculated one from the Open Quantum Materials Database"}, "ground_state": {"method": "r²SCAN", "program": "our DFT code", "energy_above_hull_meV_per_atom": 104, "magnetic_order": "none"}, "notes_on_the_results": {"notes": ["Within 1.5 eV of the Fermi level the density of states, per eV and atom and averaged over about 0.1 eV, is highest (1.09) at −1.30 eV. Within 1.5 eV of the Fermi level it is lowest (0.33) at +0.40 eV."]}, "run_times": {"this_property": ["Our DFT code, r²SCAN single point with density of states (8 atoms, 384 k-points, 2,464-point k-mesh for the density of states): 20 s on 16 vCPUs (AMD EPYC)."]}}